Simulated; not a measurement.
{"formula": "Ca2NiFeN2", "space_group": "Pmmm", "property": "band gap", "method": {"name": "HSE06, without phonons or spin–orbit coupling", "program": "dft", "known_error": "In our tests on 44 magnetic insulators of 3d metals, HSE06 missed the measured gap, mostly an edge of absorption, by 0.7 eV on average, and was usually too wide."}, "notes": ["Whether the gap is direct is judged in the zone of the magnetic cell, which is 4 times as large as the crystal's primitive cell and folds its bands.", "HSE06 can open a false gap in a magnetic chalcogenide, pnictide or intermetallic compound of V, Cr, Fe, Co or Ni that is really a metal, or make a real gap far too wide: in one of our tests three times the measured one.", "The remaining notes are on the crystal's structure and ground state.", "r²SCAN can give a metal moments that are too large, or that the real one lacks, and can choose the wrong order."], "caution": "The crystal's structure or ground state is in some doubt; see the notes after the results.", "values": {"band_gap_eV": 0.05, "gap_type": "indirect, but nearly direct", "least_direct_gap_eV": 0.08}, "structure": {"cell": {"a": 3.534, "b": 3.644, "c": 7.039}, "sites": [["Ca", "2q", 0, 0, 0.2468], ["Ni", "1f", 0.5, 0.5, 0], ["Fe", "1h", 0.5, 0.5, 0.5], ["N", "1d", 0.5, 0, 0.5], ["N", "1e", 0, 0.5, 0]], "relaxed_in": "r²SCAN", "starting_structure": "a calculated one from the Open Quantum Materials Database"}, "ground_state": {"method": "r²SCAN", "program": "dft", "energy_above_hull_meV_per_atom": 29, "band_gap_eV": 0.0, "magnetic_order": "antiferromagnetic"}, "notes_on_the_results": {"notes": ["The remaining notes are on the crystal's structure and ground state.", "The ground state's bands, in r²SCAN, touch or overlap only slightly, and that functional can close a real gap."]}, "run_times": {"this_property": ["HSE06 single point with band energies, 5 runs (24 atoms, 48 k-points, spin-polarised): from 2.1 min to 3.7 min (both of those: bands at 10 k-points) on 32 vCPUs, summing to 14 min.", "PBEsol+U single point, 3 runs (24 atoms, 8 k-points, spin-polarised): 12 to 17 s each on 4 vCPUs, summing to 43 s.", "PBEsol+U search for the lowest filling of the orbitals (24 atoms, 8 k-points, spin-polarised, light settings): 75 s on 4 vCPUs (AMD EPYC).", "Together these used 7.5 vCPU-hours."]}}